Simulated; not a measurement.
{"formula": "Zr4Ag3", "space_group": "I4/mmm", "property": "relaxed structure and formation energy", "method": {"name": "r²SCAN", "program": "dft", "known_error": "On alloys and other crystals with few anions or none in our tests, it missed measured formation enthalpies by 0.05 eV per atom and volumes by 1.5% on average. Its competing phases and elements may have used any of our builds. Put on one zero, their energies agreed within 0.13 meV per atom in nine of ten, but about one magnetic run in fifty ended in another state."}, "notes": ["A learned potential took the relaxation's first steps, and DFT finished it. No distortion of lower symmetry was looked for, except any that an order of spins or orbitals brings, so the crystal may be unstable against one.", "The hull is built from a list of measured and predicted phases of these elements, in the same method. Most of those were relaxed by a learned potential and then loosely by DFT, which in a few left the potential's cell as it was.", "In our tests the cohesive energies of 22 transition metals missed by 0.4 eV per atom on average, and a compound carries its elements' errors in proportion.", "The states at the Fermi level are averaged over about 0.1 eV.", "A label such as Zr1 counts that element's sites, in the structure's order.", "The formation energy is relative to ω-Zr (lower in r²SCAN than its usual form) and fcc Ag.", "Our list of phases has no other structure of this formula, so none was compared."], "values": {"formation_energy_eV_per_atom": -0.096, "energy_above_hull_meV_per_atom": 16, "cohesive_energy_eV_per_atom": 4.58, "band_gap_eV": 0.0, "states_at_fermi_level_per_eV_per_atom": 0.49, "unenhanced_sommerfeld_coefficient_mJ_per_K2_per_mol_of_atoms": 1.16, "density_g_per_cm3": 7.92, "volume_Å3_per_atom": 20.61, "magnetic_order": "none", "dimensions_of_bonding": 3, "is_polar": false, "nearest_neighbours_Å": {"Ag–Ag": 2.84, "Zr–Ag": 2.93}, "neighbours": {"Zr1": "5 Ag (4 at 2.93 and 1 at 3.22 Å) and 8 Zr (4 at 3.11 and 4 at 3.38 Å)", "Zr2": "4 Ag at 3.03 Å and 9 Zr (4 at 3.11, 4 at 3.38 and 1 at 3.71 Å) [1 more Ag at 3.68 Å]", "Ag1": "8 Zr at 3.03 Å and 4 Ag at 3.38 Å", "Ag2": "8 Ag (4 at 2.84 and 4 at 3.38 Å) and 5 Zr (4 at 2.93 and 1 at 3.22 Å)"}, "lowest_mixture_of_other_formulas": [{"formula": "ZrAg", "space_group": "P4/nmm", "share_of_atoms": 0.571, "formation_energy_eV_per_atom": -0.123, "structure_is_from": "the Materials Project"}, {"formula": "Zr2Ag", "space_group": "I4/mmm", "share_of_atoms": 0.429, "formation_energy_eV_per_atom": -0.097, "structure_is_from": "the Materials Project"}], "energy_above_that_mixture_meV_per_atom": 16}, "structure": {"cell": {"a": 3.385, "c": 25.192}, "sites": [["Zr", "4e", 0, 0, 0.1526], ["Zr", "4e", 0, 0, 0.4263], ["Ag", "2a", 0, 0, 0], ["Ag", "4e", 0, 0, 0.2803]], "relaxed_in": "r²SCAN", "before_relaxation": {"source": "a calculated one from the Alexandria database", "space_group": "I4/mmm", "cell": {"a": 3.373, "c": 25.766}, "sites": [["Zr", "4e", 0, 0, 0.1511], ["Zr", "4e", 0, 0, 0.4269], ["Ag", "2a", 0, 0, 0], ["Ag", "4e", 0, 0, 0.2807]]}}, "notes_on_the_results": {"notes": ["The relaxed crystal is itself among the listed phases, one from Alexandria.", "No lower state came from starting with parallel spins."]}, "run_times": {"relaxation_and_ground_state": ["The learned potential PET-MAD, first guess at the structure, which DFT may not use (7 atoms): 9 s on 4 vCPUs (AMD EPYC).", "r²SCAN single point, 5 runs (7 atoms): from 8 s (256 k-points, light settings) to 13 s (256 k-points, spin-polarised, light settings) on 4 vCPUs (AMD EPYC), summing to 53 s.", "r²SCAN relaxation (7 atoms, 256 k-points, 6 steps): 17 s on 4 vCPUs (AMD EPYC).", "r²SCAN single point with band energies (7 atoms, 288 k-points, bands at 157 k-points): 18 s on 4 vCPUs (AMD EPYC).", "Together these used 6.5 vCPU-minutes."]}}